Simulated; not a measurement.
{"formula": "Nb5Si3", "space_group": "I4/mcm", "property": "vacancy", "of": {"defect": "Si vacancy", "site": ["Si", "8h", 0.3713, 0.8713, 0], "charge": 0}, "method": {"name": "r²SCAN supercell, relaxed in a fixed cell", "program": "dft", "known_error": "In 25 pure metals the vacancy's energy was 0.3 eV from the measured one on average and up to 1.1 eV off; no alloy or metallic compound was checked, and of magnetic compounds only two oxides, whose O vacancies were 0.3 and 0.9 eV too high."}, "notes": ["It is in a supercell of 64 atoms that repeats every 9.3 Å.", "In the compound the chemical potential of Si is at most its element's, and wherever it is lower, the vacancy costs less by as much.", "An element's sites are numbered in the order in which the structure lists them."], "caution": "The crystal's structure or ground state is in some doubt; see the notes after the results.", "values": {"formation_energy_with_its_atom_put_in_its_element_eV": 2.92, "the_same_with_no_atom_moved_eV": 3.13, "element_as": "Si (space group Fd-3m)", "change_of_net_moment_muB": 0.0}, "structure": {"cell": {"a": 6.586, "c": 11.882}, "sites": [["Nb", "4c", 0, 0, 0], ["Nb", "16l", 0.1664, 0.6664, 0.1487], ["Si", "4a", 0, 0, 0.25], ["Si", "8h", 0.3713, 0.8713, 0]], "relaxed_in": "r²SCAN", "starting_structure": "a measured one from the Crystallography Open Database"}, "ground_state": {"method": "r²SCAN", "program": "dft", "energy_above_hull_meV_per_atom": 0, "magnetic_order": "none"}, "notes_on_the_results": {"notes": ["Of the sites that DFT relaxed, the cheapest is Si2.", "Relaxing moves the nearest atoms: 1 Si by 0.15 Å inwards; 8 Nb by 0.01 Å inwards on average.", "A learned potential (PET-OMat) gave DFT its first guess, and found no other low minimum by pushing the atoms around this vacancy. A further site was relaxed only with that potential, which puts Si1 higher, though it can misrank them.", "The remaining notes are on the crystal's structure and ground state.", "Learned potentials relaxed some other structures of this formula and put them higher, and DFT didn't calculate them, so one may still be lower."]}, "run_times": {"this_property": ["The learned potential PET-OMat, relaxations of a supercell with a vacancy (63 atoms, 2 defect positions): 24 s on 16 vCPUs (Intel Xeon).", "r²SCAN relaxation in a fixed cell, 2 runs (3×3×3 k-mesh): 98 s (64 atoms, 3 steps) and 2.4 min (63 atoms, 5 steps) on 16 vCPUs (AMD EPYC).", "r²SCAN single point, 5 runs: from 5 s (16 atoms, 600 k-points) to 3.1 min (63 atoms, 3×3×3 k-mesh, spin-polarised) on 16 vCPUs, summing to 8.9 min.", "r²SCAN single point (16 atoms, 108 k-points): 5 s on 4 vCPUs (AMD EPYC).", "Together these used 3.5 vCPU-hours.", "Its runs, timed or not, include those on the perfect crystal, but not any shared ones behind its element's energy."]}}